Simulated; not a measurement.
{"formula": "Ba2PdIn4Ga3", "space_group": "P-4m2", "property": "orbital make-up of the electronic states", "method": {"name": "r²SCAN, with Löwdin's projections of the states", "program": "our DFT code", "known_error": "In our tests on 61 crystals, our DFT code and VASP agreed within 0.05 eV on a centre and 1 point on a share nine times in ten, but another choice of orbitals often changes a share by 10 to 60% of itself, and typically moves a centre by 0.1 eV, or by 0.3 for an early metal's d and 0.7 for a metal's p."}, "notes": ["Our DFT code projects the states on free atoms' orbitals, made orthogonal by Löwdin's method, and our own script averages over energy, so counts and shares are approximate.", "A shell's centre is the mean energy of the middle 80% of its filled states, over all its element's atoms, and its marks are the means around their 10% and 90% points. Its count includes its share of the bonds, so a formally empty shell has one too.", "Energies are from the Fermi level, and states are counted down to −12 eV, or −17 for Ba 5p, In 5s, In 5p, Ga 4s and Ga 4p. A shell may have gaps between its marks, so its centre is a mean and needn't be a level. Weight in a distant band can pull a mark far out, and the centre too.", "Densities of states are of both spins, and are converged to about 5%, except beside narrow peaks and in dips. Those at the Fermi level are averaged over about 0.1 eV, so beside a steep edge they take in its tail.", "The rest of the states lies in shells that aren't named, such as most elements' outer s, or in no orbital, as between the atoms. Most metals' empty p shells aren't projected on, so their neighbours' counts and shares take in part of that weight.", "The empty d shell of Ba is projected on for the shares, and not for the counts.", "The d shell of Ba is wide enough to take in part of the neighbours' states, so its weight at the Fermi level can be too high.", "These states are calculated without spin–orbit coupling, which would split Ba 5p and In 5p."], "values": {"filled_shells": {"Ba 5p": {"electrons_per_atom": 5.9, "centre_eV": -13.83, "lower_mark_eV": -13.9, "upper_mark_eV": -13.2}, "Pd 4d": {"electrons_per_atom": 9.4, "centre_eV": -2.71, "lower_mark_eV": -3.6, "upper_mark_eV": -1.7}, "In 5s": {"electrons_per_atom": 1.1, "centre_eV": -5.68, "lower_mark_eV": -8.6, "upper_mark_eV": -1.8}, "In 5p": {"electrons_per_atom": 2.2, "centre_eV": -2.99, "lower_mark_eV": -8.2, "upper_mark_eV": -0.5}, "Ga 4s": {"electrons_per_atom": 1.2, "centre_eV": -6.29, "lower_mark_eV": -8.7, "upper_mark_eV": -2.3}, "Ga 4p": {"electrons_per_atom": 2.4, "centre_eV": -2.77, "lower_mark_eV": -7.4, "upper_mark_eV": -0.6}}, "states_at_the_fermi_level_per_eV_per_atom": 0.52, "mean_states_per_eV_per_atom_in_ranges_from_the_fermi_level": {"−1.5 to 0 eV": 0.45, "−0.3 to 0 eV": 0.45, "0 to 0.3 eV": 0.35, "0 to 1.5 eV": 0.36}, "shares_at_the_fermi_level_percent": {"In 5p": 38, "Ba 5d": 23, "Ga 4p": 17, "In 5s": 6, "Pd 4d": 6, "Ga 4s": 3, "the rest": 6}, "states_at_the_fermi_level_per_eV_per_atom_of_its_element": {"Ba 5d": 0.61, "Pd 4d": 0.29, "In 5s": 0.08, "In 5p": 0.5, "Ga 4s": 0.047, "Ga 4p": 0.3}}, "structure": {"cell": {"a": 4.779, "c": 11.317}, "sites": [["Ba", "2g", 0, 0.5, 0.2423], ["Pd", "1a", 0, 0, 0], ["In", "1c", 0.5, 0.5, 0.5], ["In", "1d", 0, 0, 0.5], ["In", "2g", 0, 0.5, 0.8824], ["Ga", "1b", 0.5, 0.5, 0], ["Ga", "2g", 0, 0.5, 0.6385]], "relaxed_in": "r²SCAN", "starting_structure": "a calculated one from the Alexandria database"}, "ground_state": {"method": "r²SCAN", "program": "our DFT code", "energy_above_hull_meV_per_atom": 57, "magnetic_order": "none"}, "notes_on_the_results": {"notes": ["Within 1.5 eV of the Fermi level the density of states, per eV and atom and averaged over about 0.1 eV, is highest (0.66) at the upper end of that range. Within 1.5 eV of the Fermi level it is lowest (0.14) at +0.90 eV."]}, "run_times": {"this_property": ["Our DFT code, r²SCAN single point with density of states, 2 runs (10 atoms, 256 k-points, 1,176-point k-mesh for the density of states): 39 to 47 s each on 16 vCPUs (AMD EPYC).", "Of these, the runs added for the analysis of the shells (methods run: r²SCAN) used 13 vCPU-minutes.", "Of these, the runs added for the analysis of the Fermi level (methods run: r²SCAN) used 10 vCPU-minutes.", "A calculation may also rest on runs that weren't added for it."]}}